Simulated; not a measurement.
{"formula": "C", "space_group": "Fd-3m", "property": "the optical frequencies, with the atoms that move in each", "method": {"name": "lattice dynamics at Γ, starting from the crystal as relaxed in BLYP", "program": "our DFT code", "run_in": "BLYP", "as_run": ["Our DFT code calculated the vibrations at Γ by perturbation theory in BLYP, for the relaxed crystal."], "in_general": "The harmonic frequencies at the zone centre of the primitive cell are calculated in the ground state's own method and magnetic order, for a metal or an insulator. They leave out the longitudinal shift, anharmonicity and the rest of the zone, so they can't show that a crystal is stable. Against 15 or more crystals' measurements, r²SCAN's and HSE06's highest frequency was typically 2 or 3% off, more if soft. Our DFT code gives the force constants, or VASP the forces on displaced atoms, from which our own scripts take them. The scripts impose the crystal's symmetry and the acoustic sum rule, and find the modes."}, "notes": ["Our DFT code calculated the vibrations at Γ by perturbation theory in BLYP, for the relaxed crystal."], "structure": {"origin_choice": 2, "cell": {"a": 3.597}, "sites": [["C", "8a", 0.125, 0.125, 0.125]], "relaxed_in": "BLYP", "starting_structure": "a measured one from the Crystallography Open Database"}, "values": {"lowest_optical_vibration_at_Γ_in_cm⁻¹": 1261, "highest_vibration_at_Γ_without_the_longitudinal_shift_in_cm⁻¹": 1261}, "notes_on_the_results": {"notes": ["Optical vibrations at Γ in cm⁻¹: 1261 (×3).", "The root mean square of all the frequencies at Γ, with the three acoustic ones as zero, is 892 cm⁻¹."]}, "run_times": {"this_calculation": ["Our DFT code, BLYP DFPT Γ-point phonons with their ground state (2 atoms, 9×9×9 k-mesh): 1 s on 4 vCPUs (Intel Xeon)."]}}